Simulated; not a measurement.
{"formula": "K6TlBr8", "space_group": "P-31m", "property": "refractive index and optical absorption", "method": {"name": "r²SCAN+rVV10 by independent particles, moved to HSE06's gap, without excitons, local fields, phonons or spin–orbit coupling", "program": "dft", "known_error": "We have no test on magnets, and in our tests on 54 other crystals with direct gaps over 1.2 eV, it missed the refractive index measured below the gap by 3% on average."}, "notes": ["The onsets share the error of HSE06's gap. We have no test on such magnets, and in our tests on 44 magnetic insulators of 3d metals HSE06 missed the measured gap by 0.7 eV on average.", "The remaining notes are on the crystal's structure and ground state.", "r²SCAN+rVV10 can choose the wrong magnetic order, or give one to a crystal that really has none."], "caution": "Some of these results are doubtful; see the notes after them.", "values": {"refractive_index_at_long_wavelengths": 1.97, "electronic_permittivity": 3.87, "refractive_index_at_589_nm": 1.27, "refractive_index_at_589_nm_by_polarisation": {"across c": 1.24, "along c": 1.34}, "birefringence_at_long_wavelengths": 0.074, "birefringence_at_589_nm": 0.105, "abbe_number": null, "onset_of_direct_absorption_at_1_per_μm_eV": 0.81, "onset_above_band_gap_eV": 0.02, "onset_of_direct_absorption_at_10_per_μm_eV": 0.81, "direct_absorption_at_589_nm_per_μm": 2.8, "efficiency_of_an_ideal_solar_cell_0.5_μm_thick_by_direct_absorption_percent": 9.9}, "structure": {"cell": {"a": 9.58, "c": 6.607}, "sites": [["K", "6k", 0.3758, 0, 0.2812], ["Tl", "1a", 0, 0, 0], ["Br", "2d", "1/3", "2/3", 0.5], ["Br", "6k", 0.2738, 0, 0.778]], "relaxed_in": "r²SCAN+rVV10", "starting_structure": "a calculated one from the Alexandria database"}, "ground_state": {"method": "r²SCAN+rVV10", "program": "dft", "energy_above_hull_meV_per_atom": 70, "magnetic_order": "antiferromagnetic"}, "notes_on_the_results": {"notes": ["Every transition is moved up by 0.45 eV, which makes the least direct gap 0.81 eV, as in HSE06. The band gap in HSE06 is 0.79 eV, and without phonons nothing is absorbed between the two.", "The transition across r²SCAN+rVV10's least direct gap is weak: its Kane energy 2|p|²/m is 0.04 eV, as a mean over polarisations (0.05 across c and 0.02 along c). The first transition at that point whose mean Kane energy is 1 eV or more lies 2.80 eV higher. But absorption is strong just above that gap, so the transition across the least direct gap doesn't describe the edge.", "Up to 8 eV, the mean ε₂, smoothed by 0.1 eV, has 7 peaks, of which the lowest in energy and the most prominent are 2.9 at 1.8 eV, 2.4 at 3.6 eV, 1.4 at 5.8 eV and 3.7 at 6.9 eV.", "Light of 589 nm lies above the direct gap, so the index there is the real part of a complex one, which we haven't tested and which can change fast with the wavelength. The mean index rises by 0.2452 from 656 to 486 nm, for an Abbe number of 1.2, which doesn't count, since the crystal absorbs at or near those wavelengths.", "Sunlight (AM1.5G) offers 55.4 mA/cm² above the band gap of 0.79 eV, of which a film 500 nm thick on a mirror, with no reflection at its front, absorbs 22.5. With only the radiative loss of a perfect absorber with that gap, a film's efficiency would be 9.9%. That is as uncertain as the absorption near the edge.", "The shift exceeds the gap that it corrects, so the strength of the absorption near the edge is uncertain. Where that absorption is strong, the index is uncertain too, even at long wavelengths. In a magnet one shift for all transitions is crude, and those within an ion's own shell, which colour many such crystals, are missing. If p, d or f levels of Tl form a band edge, spin–orbit coupling mixes them, which can brighten a weak or forbidden transition, though not one that parity forbids.", "The remaining notes are on the crystal's structure and ground state.", "In r²SCAN+rVV10, a gap as narrow as this crystal's is often half the real one, or less.", "By the formula's charges, its Tl has a partly filled s shell, so in the real crystal those ions may split into two valences, and have no moments. In our tests the lowest forms of BaBiO₃, SrBiO₃ and BiO₂ had two Bi sites and no moments."]}, "run_times": {"this_property": ["HSE06 single point with band energies (30 atoms, 12 k-points, bands at 3 k-points, spin-polarised): 2.6 min on 32 vCPUs (Intel Xeon).", "r²SCAN+rVV10 single point with independent-particle optics (30 atoms, 48 k-points, 301 bands, k·p interpolation between the k-points, spin-polarised): 2.5 min on 16 vCPUs (Intel Xeon).", "r²SCAN+rVV10 single point with independent-particle optics (30 atoms, 48 k-points, 1 k-point for the optics, 40 empty bands, spin-polarised): 65 s on 16 vCPUs (Intel Xeon).", "Together these used 2.3 vCPU-hours."]}}